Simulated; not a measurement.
{"step": "Si–Si + H₂ → Si–H + H–Si", "site": "a vacancy of O", "place": "1.2 Å into the amorphous SiO₂ from interface 1, 4H-SiC(11-20) under SiO₂", "stack": "SiO₂ on 4H-SiC(11-20)", "series": ["the step Si–Si + H₂ → Si–H + H–Si, at the O vacancy of amorphous SiO₂ in a stack of SiO₂ on 4H-SiC(11-20), by its depth at interface 1, 4H-SiC(11-20) under SiO₂"], "model": "The clean cell has 247 atoms and is 10.7 × 10.1 Å in the plane. It repeats 15 Å of 4H-SiC and 11 Å of amorphous SiO₂, with no vacuum. In the plane the 4H-SiC has r²SCAN's lattice constant (a = 3.078 Å). The film is one small, fully bonded network of about 2.2 g/cm³, which stands in for the glass. Interface 1 has seven Si–O, four C–Si and three C–O bonds to the film. Interface 2 has seven Si–O, five C–Si and two C–O bonds to the film. The cell is one of 48 networks that were annealed by switching bonds under a model of springs, with four H atoms on chosen sorts of site. The learned potential PET-MAD relaxed the lowest, and r²SCAN chose among eight for a low energy, a clean gap, a small field in the channel and a usual density. The cell was aged until 47 anneals and pushes with PET-MAD proposed nothing that r²SCAN put 0.01 eV lower. r²SCAN then relaxed its atoms and its period. A real interface has many local structures, and this is only one.", "method": "Plane-wave PAW DFT in our DFT code, with waves that fade out about a cutoff of 510 eV and end at 561, the one k-point (¼, ¼, ¼) and 0.01 eV of Gaussian smearing. A model of springs sketched routes for this step, with its possible partners and the sides from which they meet. A learned potential followed those, and proposed 2 routes. The meta-GGA r²SCAN took a single point at each one's top, and relaxed the ends of the lowest 1, with all atoms free in a fixed lattice. It ran a climbing-image nudged elastic band of five inner images on 1 of them. The screened hybrid HSE06 then relaxed that route's ends and band again. The values in the double range-separated hybrid HISS are single points on HSE06's structures. The values in r²SCAN+rVV10 and the GGA RPBE are single points on r²SCAN's structures. The periodic images of each stage's fitted dipole are removed by this study's own model of layered dielectrics. Every functional's start, top and end were solved with a search for lower electronic states. This is one step at one site of one model, and another mechanism can be lower. The energies have no vibrations, tunnelling or temperature.", "known_errors": "Against 10 measured activation energies of H₂'s reaction with dangling bonds and of the H's loss, with zero-point terms, HSE06 was 0.35 eV off on average (16% of their size). That missed our marks, but beat predicting no change between like cases. The others' mean misses were: HISS 0.36 eV (17%), r²SCAN 0.39 eV (18%). At the Si and Ge of a channel, its barriers counted from H₂ in the gas were on average 0.33 eV too low (21%), and its energies to free an H atom 0.48 eV too high (18%). Some of the measured barriers count from H₂ dissolved in the oxide, which could move that first error by 0.1 eV (6%) either way. Those are all in Si, SiGe, SiC or SiO₂, and no other material's, passivant's or step's energy was checked. In 162 cases drawn at random, a wider search from another seed found a top over 0.1 eV lower in r²SCAN for 11, by up to 1.05 eV (65% of its barrier). In 124 cases, VASP's r²SCAN barrier on the same structures differed by 0.01 eV on average (0.9%). A site alone was relaxed once from the clean stack's structure, with no search for lower forms. ", "conventions": "The reaction energy is the end's less the start's. Each is this route's own local minimum, with the reactants or the products side by side, and their lowest form can lie well under it. Atoms keep their numbers in the clean stack, but for added ones and the site's own H, which follow those, and z runs across the layers. Each near atom is given in one periodic image, so a bond may cross the cell's edge. An IAO charge is an atom's charge in our DFT code's intrinsic atomic orbitals.", "bonds_in_HSE06": {"broken": ["Si185–Si189", "H248–H249"], "formed": ["Si185–H248", "Si189–H249"]}, "barrier_eV": {"HSE06": 1.6, "HISS": 1.75, "r²SCAN": 1.55, "r²SCAN+rVV10": 1.55, "RPBE": 1.52}, "reverse_barrier_eV": {"HSE06": 2.21, "HISS": 2.41, "r²SCAN": 2.22, "r²SCAN+rVV10": 2.22, "RPBE": 2.1}, "reaction_energy_eV": {"HSE06": -0.61, "HISS": -0.66, "r²SCAN": -0.67, "r²SCAN+rVV10": -0.67, "RPBE": -0.58}, "eV over the neutral site alone and H₂ in the gas": {"start": {"HSE06": 0.06, "HISS": 0.04, "r²SCAN": 0.0, "r²SCAN+rVV10": -0.1, "RPBE": 0.21}, "top": {"HSE06": 1.66, "HISS": 1.79, "r²SCAN": 1.54, "r²SCAN+rVV10": 1.44, "RPBE": 1.73}, "end": {"HSE06": -0.55, "HISS": -0.62, "r²SCAN": -0.68, "r²SCAN+rVV10": -0.78, "RPBE": -0.37}}, "agreement_of_the_functionals": {"spread_of_the_barrier": "0.23 eV, or 14% of HSE06's barrier", "all_give_the_reaction_energy_one_sign": true}, "paths": {"HSE06": {"distance_along_it_angstrom": [0.0, 0.71, 1.51, 2.26, 3.06, 4.08, 5.28], "uncorrected_energy_eV": [0.0, 0.02, 0.12, 0.49, 1.6, -0.36, -0.61], "lengths_angstrom": {"Si185–Si189": [2.33, 2.33, 2.34, 2.38, 2.56, 3.05, 3.23], "Si185–H248": [3.01, 2.8, 2.63, 2.25, 1.72, 1.47, 1.46], "Si189–H249": [3.56, 3.49, 2.94, 2.54, 1.99, 1.45, 1.45], "H248–H249": [0.74, 0.74, 0.75, 0.76, 1.03, 1.73, 1.85]}}, "r²SCAN": {"distance_along_it_angstrom": [0.0, 0.92, 1.69, 2.91, 3.87, 4.97, 6.15], "uncorrected_energy_eV": [0.0, 0.03, 0.02, 0.36, 1.55, -0.46, -0.68], "lengths_angstrom": {"Si185–Si189": [2.34, 2.34, 2.34, 2.38, 2.57, 3.1, 3.25], "Si185–H248": [3.03, 3.16, 2.79, 2.39, 1.73, 1.47, 1.46], "Si189–H249": [3.61, 3.25, 3.37, 2.64, 2.01, 1.45, 1.45], "H248–H249": [0.74, 0.74, 0.74, 0.75, 1.04, 1.73, 1.88]}}}, "hydrogen's_vibrations_in_r²SCAN": {"moving_atoms_with_all_others_held": ["H248", "H249"], "harmonic_modes_per_cm": {"start": [151, 186, 246, 304, 315, 4394], "top": ["1268i", 461, 1023, 1105, 1635, 1958], "end": [678, 730, 912, 1058, 2289, 2367], "H₂ in the gas": [4437]}, "zero_point_energy_to_add_eV": {"barrier": {"H": 0.036, "D": 0.026}, "top_over_H₂_in_the_gas": {"H": 0.11, "D": 0.08}, "reverse_barrier": {"H": -0.115, "D": -0.081}, "reaction_energy": {"H": 0.151, "D": 0.107}}}, "rates": {"about": "Estimates as (kT/h) exp(−barrier/kT), with any zero-point term above, and with no entropy or tunnelling. They are for atoms that already lie as at that end, so the supply of a reactant isn't in them. A barrier under 0.15 eV has none, nor has a path with no top between its ends, or an end that is held or that lies over a dip. The isotope ratio is from the harmonic partition functions of the modes above. An error of 0.1 eV is a factor of 18 at 125 °C, and of 6 at 400 °C.", "forward at 125 °C": {"log10_per_second": {"HSE06": -7.8, "HISS": -9.7, "r²SCAN": -7.2, "r²SCAN+rVV10": -7.2, "RPBE": -6.8}, "spread_in_decades": 2.9, "rate_over_that_with_D_for_every_moving_H": 1.8}, "forward at 400 °C": {"log10_per_second": {"HSE06": 0.9, "HISS": -0.2, "r²SCAN": 1.3, "r²SCAN+rVV10": 1.3, "RPBE": 1.5}, "spread_in_decades": 1.7, "rate_over_that_with_D_for_every_moving_H": 1.9}, "reverse at 125 °C": {"log10_per_second": {"HSE06": -13.6, "HISS": -16.1, "r²SCAN": -13.7, "r²SCAN+rVV10": -13.7, "RPBE": -12.2}, "spread_in_decades": 3.9, "rate_over_that_with_D_for_every_moving_H": 2.8}, "reverse at 400 °C": {"log10_per_second": {"HSE06": -2.5, "HISS": -4.0, "r²SCAN": -2.6, "r²SCAN+rVV10": -2.6, "RPBE": -1.7}, "spread_in_decades": 2.3, "rate_over_that_with_D_for_every_moving_H": 2.0}}, "electrons_in_HSE06": {"gap of 4H-SiC, eV": 3.13, "start": {"iao_charges": {"H248": -0.02, "H249": 0.02, "Si185": 1.13, "Si189": 1.42}}, "top": {"iao_charges": {"H248": -0.13, "H249": 0.07, "Si185": 1.31, "Si189": 1.33}, "localised orbitals over the valence edge of 4H-SiC": [{"eV": 0.39, "spin": "both", "filling": 1.0, "largest_shares": {"H248": 0.21, "Si189": 0.16, "H249": 0.15, "O205": 0.08}}]}, "end": {"iao_charges": {"H248": -0.13, "H249": -0.18, "Si185": 1.33, "Si189": 1.54}}}, "ends_in_HSE06": {"start": [{"atom": "H248", "bonds_angstrom": {"H249": 0.745}}, {"atom": "H249", "bonds_angstrom": {"H248": 0.745}}, {"atom": "Si185", "bonds_angstrom": {"O242": 1.645, "O230": 1.665, "C158": 1.889, "Si189": 2.333}, "bond_angles_degrees": [87.5, 92.5, 101.0, 106.9, 116.4, 152.0]}, {"atom": "Si189", "bonds_angstrom": {"O210": 1.582, "O197": 1.656, "O205": 1.683, "Si185": 2.333}, "bond_angles_degrees": [93.4, 99.1, 103.9, 113.1, 113.8, 128.4]}], "end": [{"atom": "H248", "bonds_angstrom": {"Si185": 1.459}}, {"atom": "H249", "bonds_angstrom": {"Si189": 1.453}}, {"atom": "Si185", "bonds_angstrom": {"H248": 1.459, "O230": 1.637, "O242": 1.644, "C158": 1.906}, "bond_angles_degrees": [101.5, 106.0, 107.7, 110.9, 113.8, 116.5]}, {"atom": "Si189", "bonds_angstrom": {"H249": 1.453, "O210": 1.609, "O197": 1.644, "O205": 1.652}, "bond_angles_degrees": [101.4, 101.8, 104.9, 108.8, 117.0, 123.9]}]}, "near_atoms_in_HSE06_angstrom": {"start": {"H249": [0.04, 0.96, 1.7], "H248": [-0.56, 1.01, 1.26], "Si185": [0.24, 0.42, -1.58], "Si189": [-0.03, -1.71, -0.66], "O242": [1.87, 0.26, -1.66], "O210": [-0.03, -2.12, 0.87], "O230": [-0.09, 2.05, -1.64], "C158": [-0.74, -0.2, -3.07], "O197": [-1.29, -2.36, -1.51], "O205": [1.25, -2.36, -1.53], "Si184": [-0.41, -2.51, 2.38], "O212": [0.41, -1.56, 3.39], "O223": [2.31, 1.66, 2.34], "O215": [-3.32, 0.19, -1.65], "Si157": [-0.8, -2.08, -3.07], "O191": [2.59, 2.79, -0.16], "Si151": [-2.48, 0.49, -3.02], "O236": [-2.86, 2.69, -0.07], "Si145": [2.89, 0.52, -2.9], "C148": [0.95, -2.77, -2.91], "Si167": [2.64, 2.97, 1.44], "Si159": [-0.74, 2.87, -2.96], "O246": [-2.03, 0.11, 3.84], "O245": [-2.62, 2.31, 2.64], "Si187": [-2.64, 3.35, 1.41], "O238": [-1.19, 4.08, 1.45], "Si139": [0.19, 0.43, -4.54], "C152": [-2.51, 2.35, -3.0], "C130": [1.98, -0.19, -4.45], "C140": [0.19, 2.3, -4.49], "H161": [-1.27, -4.96, -2.12]}, "top, those over 0.1 Å from the start": {"H249": [0.0, 0.0, 0.0], "H248": [0.13, 1.01, 0.16], "Si185": [0.27, 0.53, -1.48], "Si189": [0.02, -1.88, -0.65], "O210": [0.03, -2.49, 0.83], "O230": [-0.02, 2.14, -1.73], "C158": [-0.74, -0.18, -2.96], "O197": [-1.26, -2.47, -1.52], "O212": [0.42, -1.56, 3.29]}, "end, those over 0.1 Å from the start": {"H249": [0.44, -1.01, 0.15], "H248": [-0.36, 0.63, -0.18], "Si185": [0.21, 0.76, -1.52], "Si189": [0.18, -2.3, -0.46], "O242": [1.79, 0.29, -1.61], "O210": [-0.04, -3.22, 0.84], "O230": [0.06, 2.36, -1.79], "C158": [-0.73, -0.11, -2.93], "O197": [-1.15, -2.41, -1.42], "O205": [1.4, -2.52, -1.55], "Si184": [-0.44, -2.84, 2.37], "O212": [0.43, -1.68, 3.08], "Si157": [-0.74, -1.99, -2.97], "O191": [2.52, 2.9, -0.14], "Si159": [-0.75, 3.0, -3.06], "O245": [-2.58, 2.22, 2.65], "O238": [-1.15, 4.02, 1.54]}}, "run_times": ["r²SCAN relaxation in our DFT code (247 atoms): 31 s on 16 vCPUs (AMD EPYC).", "r²SCAN single point with a search for lower states in our DFT code, 5 runs (246 to 248 atoms): 78 to 243 s each on 16 vCPUs (AMD EPYC, AMD EPYC 9755, Intel Xeon, Intel Xeon 6975P-C).", "sketches of the reaction's routes from a model of springs: 3 s on 2 vCPUs (AMD EPYC).", "searches for saddles and their ends with a learned potential, and not DFT (248 atoms): 54 s on one shared H100.", "r²SCAN single point in our DFT code, 2 runs (248 atoms): 31 to 95 s each on 16 vCPUs (AMD EPYC, Intel Xeon).", "r²SCAN relaxation of a reaction's end in our DFT code, 3 runs (246 to 248 atoms): 54 to 103 s each on 16 vCPUs (AMD EPYC, Intel Xeon).", "r²SCAN elastic band in our DFT code (248 atoms): 889 s on 16 vCPUs (AMD EPYC).", "HSE06 relaxation in our DFT code (247 atoms): 183 s on 16 vCPUs (AMD EPYC).", "HSE06 single point with a search for lower states in our DFT code (247 atoms): 29 s on one H200.", "HSE06 relaxation of a reaction's end in our DFT code, 2 runs (248 atoms): 172 to 182 s each on 16 vCPUs (AMD EPYC, Intel Xeon).", "HSE06 elastic band in our DFT code (248 atoms): 5,789 s on 16 vCPUs (Intel Xeon).", "HSE06 single point with a search for lower states in our DFT code, 4 runs (246 to 248 atoms): 26 s each on one H100.", "HSE06 relaxation of a reaction's end in our DFT code (246 atoms): 13 s on one H100.", "HISS single point with a search for lower states in our DFT code, 4 runs (246 to 248 atoms): 41 to 48 s each on one H100.", "HISS single point with a search for lower states in our DFT code (247 atoms): 47 s on one H200.", "RPBE single point with a search for lower states in our DFT code, 5 runs (246 to 248 atoms): 61 to 294 s each on 16 vCPUs (AMD EPYC, Intel Xeon).", "r²SCAN+rVV10 single point with a search for lower states in our DFT code, 5 runs (246 to 248 atoms): 92 to 183 s each on 16 vCPUs (Intel Xeon).", "r²SCAN displacements of hydrogen in our DFT code, 3 runs (248 atoms): 370 to 552 s each on 16 vCPUs (Intel Xeon)."]}